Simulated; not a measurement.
{"formula": "Cs2CuCl4", "space_group": "Pnma", "property": "sound speeds, the Debye temperature, and rough estimates of the thermal conductivity", "method": {"name": "Christoffel's equation for sound, starting from the crystal as relaxed in vdW-DF-cx", "program": "VASP 6.6.1", "run_in": "vdW-DF-cx", "by_quantity": ["Debye temperature, longitudinal speed of sound, transverse speed of sound: vdW-DF-cx, from the elastic constants"], "in_general": "The elastic constants, from strained cells in the ground state's own method, give the speeds and the Debye temperature. Cahill's model gives the conductivity of a glass, and Slack's formula a rough one for the crystal, with no scattering calculated and the anharmonicity guessed from Poisson's ratio. In our test on 51 measured crystals, with r²SCAN's elastic constants, Slack's was typically off by a factor of 2.6, either way. The ground state's own program gives the stresses. Our own scripts fit the elastic constants to them, and apply the published formulas."}, "caution": "Some of these results are doubtful; see the notes after them.", "structure": {"cell": {"a": 9.722, "b": 7.517, "c": 12.219}, "sites": [["Cs", "4c", 0.0111, 0.25, 0.1696], ["Cs", "4c", 0.1303, 0.25, 0.6055], ["Cu", "4c", 0.2299, 0.25, 0.9188], ["Cl", "4c", 0.0033, 0.25, 0.8778], ["Cl", "4c", 0.3502, 0.25, 0.0762], ["Cl", "8d", 0.2095, 0.0186, 0.3588]], "relaxed_in": "vdW-DF-cx", "starting_structure": "a measured one from the Crystallography Open Database"}, "values": {"longitudinal_sound_speed_of_a_polycrystal_in_km/s": 2.37, "shear_sound_speed_of_a_polycrystal_in_km/s": 1.18, "Debye_mean_of_the_sound_speeds_in_km/s": 1.3, "highest_sound_speed_in_any_direction_in_km/s": 2.66, "lowest_sound_speed_in_any_direction_in_km/s": 0.74, "acoustic_impedance_of_a_polycrystal_in_MRayl": 8.3, "Debye_temperature_from_the_elastic_constants_in_K": 122, "least_lattice_thermal_conductivity_at_300_K_by_Cahill's_model_in_W/(m_K)": 0.26, "lattice_thermal_conductivity_at_300_K_by_Slack's_formula_in_W/(m_K)": 0.1}, "notes_on_the_results": {"notes": ["Sound, from the elastic constants by VASP's vdW-DF-cx: in a polycrystal 2.37 km/s lengthwise and 1.18 in shear, from a bulk modulus of 13.2 GPa, a shear modulus of 4.9 GPa and a density of 3.50 g/cm³. Its acoustic impedance is 8.3 MRayl.", "The three waves' speeds in km/s are 2.58, 1.32 and 1.05 along a; 2.66, 1.05 and 0.74 along b; 2.63, 1.32 and 0.74 along c. Over all directions they range from 0.74 to 2.66.", "Debye temperature: 122 K, from a mean speed of 1.30 km/s, which is over the single crystal's directions and weights the slowest waves most.", "Cahill's model gives 0.26 W/(m K) at 300 K for the conductivity that its lattice would have as a glass, which is roughly the least that it could have.", "Slack's formula gives 0.11 W/(m K) at 300 K, for 28 atoms in the primitive cell and a Grüneisen parameter of 2.01, which is only guessed from Poisson's ratio, 0.33. No scattering of phonons was calculated. That is under the value for a glass, so one of the two estimates has failed here."]}, "run_times": {"this_calculation": ["The learned potential PET-OMat, finite-difference Hessian to precondition DFT's relaxation, 7 runs (28 atoms): 12 to 15 s each on 4 vCPUs (Intel Xeon), summing to 93 s.", "VASP, vdW-DF-cx relaxation in a fixed cell for the elastic constants, 7 runs (28 atoms, 240 k-points, spin-polarised): from 74 min (3 steps) to 5.5 h (4 steps) on 32 vCPUs, summing to 19 h.", "VASP, vdW-DF-cx single point for the elastic constants (28 atoms, 240 k-points, spin-polarised): 31 min on 32 vCPUs (Intel Xeon).", "Together these used 635 vCPU-hours."]}}